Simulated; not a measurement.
{"formula": "Ag2InGaO4", "space_group": "P-3m1", "property": "point defect", "of": {"defect": "Ga on In's site"}, "method": {"name": "HSE06 supercell at one k-point, with the atoms held where r²SCAN left them after a search in PBEsol, and corrected for its size", "program": "VASP 6.6.1, with our DFT code for the band gap and the permittivities, and pydefect 0.10.1 for the correction", "known_error": "This sort of defect wasn't checked systematically, but donors' levels deeper than 0.1 eV were 0.3 eV from measured ones on average, and anion vacancies' 0.5 eV."}, "notes": ["Charges from +2 to −2 were calculated, in a supercell of 96 atoms whose images lie 10.8 Å apart. There, at one mean-value k-point, away from Γ, VASP relaxed 14 defect structures with PBEsol, and then, with r²SCAN, the best at each charge that the defect held. A relaxation stops, often at its first step in the second functional, once it is predicted to gain under 4 meV more in the first or 8 meV in the second, and that gain is counted. One that runs out of steps may have up to 50 meV left. The size correction (after Kumagai and Oba) uses a static permittivity of 7.8 to 11.2 by axis.", "VASP then ran HSE06 on one of the defect's structures and on the perfect cell, with the atoms held. Those are the states that were stable in r²SCAN or might become so, and the hybrid hasn't tested any other charge. The valence-band top is the perfect cell's highest level, moved by r²SCAN's step from its k-point to the true top, and the gap of 1.8 eV is HSE06's by our DFT code.", "An electron that might trap itself beside it wasn't sought. Only the nearest neighbours are listed, so longer bonds may be left out.", "The remaining notes are on the crystal's structure and ground state.", "r²SCAN puts Cu's and Ag's filled d levels too high, so such a compound's gap is typically 0.8 to 1.5 eV too narrow, and can close."], "structure": {"cell": {"a": 3.129, "c": 12.581}, "sites": [["Ag", "2d", "1/3", "2/3", 0.2575], ["In", "1a", 0, 0, 0], ["Ga", "1b", 0, 0, 0.5], ["O", "2d", "1/3", "2/3", 0.0915], ["O", "2d", "1/3", "2/3", 0.4242]], "relaxed_in": "r²SCAN", "starting_structure": "a calculated one from the Open Quantum Materials Database"}, "values": {"host_band_gap_eV": 1.75, "stable_charges": [0], "transition_levels": []}, "ground_state": {"method": "r²SCAN", "program": "our DFT code", "energy_above_hull_meV_per_atom": 49, "magnetic_order": "none"}, "notes_on_the_results": {"notes": ["The defect is neutral at every Fermi level, with no level found in the gap. No positive state was found to be stable in the gap. No negative state was found to be stable in the gap.", "Counting from the valence-band top, the study from r²SCAN's energies, in the same gap, has no level in the gap.", "At a charge of 0, it has 6 O at 2.00 Å, where In had 6 O at 2.14 Å."]}, "run_times": {"this_property": ["Our DFT code, r²SCAN single point (8 atoms, 144 k-points): 5 s on 4 vCPUs (Intel Xeon 6975P-C).", "Our DFT code, HSE06 single point with band energies (8 atoms, 225 k-points, bands at 2 k-points): 49 s on 16 vCPUs (AMD EPYC).", "Our DFT code, r²SCAN single point with band energies (8 atoms, 225 k-points, bands at 4 k-points): 5 s on 4 vCPUs (Intel Xeon).", "Our DFT code, r²SCAN DFPT Γ-point phonons, permittivity and Born charges with their ground state (8 atoms, 225 k-points, further k-points of its own for the field's response): 2.6 min on 4 vCPUs (Intel Xeon Platinum 8488C).", "pydefect, finite-size charge corrections, 11 runs: 2 to 3 s each on 4 vCPUs (AMD EPYC), summing to 30 s.", "Its runs, timed or not, include those on the perfect crystal, and the semilocal search for the defect's structures."]}}